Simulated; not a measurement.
{"fragment": "SiBrN(CH3)2", "formula": "SiC2H6NBr", "face": "tetragonal MoSi₂(110)", "about": "Part of a network of reactions for the thermal atomic layer deposition of MoSi2 on itself. The slab was cut from the crystal at rev-vdW-DF2's lattice (a = 3.215, c = 7.867 Å), and is 6.8 Å thick, with its lowest 50% of atoms held and Mo and Si outermost. In rev-vdW-DF2 its surface energy is 8% above that of the lowest face that was tried, (112), at chemical potentials midway between those of the film's equilibria with its two neighbouring solids. In rev-vdW-DF2's tests of this slab with Cl, CO and an adatom, a finer k-mesh than the energies' moved an energy of adsorption by up to 0.005 eV (0.2%), a wider cell (where the site was the same) by 0.007 eV (0.3%), and more held layers by 0.04 eV (2.1%), where the percentages are of those energies' mean size. The film is taken to be this form of the crystal, though it may grow in another, or be amorphous.", "method": "Plane-wave PAW DFT. rev-vdW-DF2 made the structures and vibrations, from starts that learned potentials proposed, and r²SCAN+rVV10, optB88-vdW and RPBE are single points on those structures. optB88-vdW is close kin to rev-vdW-DF2, so their agreement shows little, and RPBE has no dispersion, so it binds large fragments too weakly. A star marks what is adsorbed. Each fragment is alone in its cell on a clean face, where a film that grows is crowded and rough. Energies are electronic, with no zero-point energy unless they say so. The slab is Mo28Si56, with its lowest 42 atoms held, in a cell of 1.25 nm² by 25 Å, with a dipole correction. Its k-mesh is 2×2 shifted for structures and 3×3 for energies, which are extrapolated from a Gaussian smearing of 0.2 eV. Each energy had a search for lower electronic states. rev-vdW-DF2's also tested for a magnet, and the other methods have spin only where it found one. Free molecules and solids were relaxed in rev-vdW-DF2 too, in cells and meshes of their own, and each method has one cutoff for them and the slab. Atoms count as bonded within 1.22 times the sum of their covalent radii plus 0.1 Å, and hollows of different stacking aren't told apart. Wavenumbers are with the slab held still, so by the reduced mass the stretch of a bond to one of its atoms is too low, by up to about half where that atom is much the lighter.", "search": "The learned potential PET-MAD relaxed 112 starts, which were made by docking it at random sites. It then tried 96 changes to the lowest. Another learned potential relaxed 144 more starts. DFT relaxed 5 of the proposed structures.", "known_errors": ["Against 9 binding energies of H, O and small molecules on Ru, Rh and Ir, derived from measurements, the mean absolute error was 0.33 eV (29% of the mean size) in rev-vdW-DF2, 0.49 (43%) in r²SCAN+rVV10, 0.33 (29%) in optB88-vdW and 0.29 (25%) in RPBE. In rev-vdW-DF2, all of them were too strong. RPBE's error is mostly that of NH₃ and two alkanes, which it binds too weakly or not at all. In rev-vdW-DF2, 7 differences between them of over 0.2 eV (0.61 on average) were 25% off, and 100% had the right sign. So rev-vdW-DF2 missed our pass mark (0.2 eV and 25%, with differences under 50% off and 85% right in sign). Trends between faces are barely tested. No measured case had a halogen, a precursor or a large ligand, or was on Mo or a compound.", "A random 75 early fragments were searched again, about three times as hard and from another seed. In rev-vdW-DF2 that found a state over 0.1 eV lower (3% of a mean formation energy) in 6 of them, by at most 0.8 eV. The larger ones among them had had about 50 to 65 starts on PET-MAD, where later ones have 112."], "first_starts_that_became_something_else_on_PET-MAD": {"SiN(CH3)2* + Br*": 35}, "formation_energy_eV": {"reaction": "2 CH4(g) + NH3(g) + SiH4(g) + HBr(g) → SiBrN(CH3)2* + 5 H2(g)", "rev-vdW-DF2": -0.94, "r²SCAN+rVV10": -0.82, "optB88-vdW": -0.96, "RPBE": 0.8, "range": "1.76 eV, 200% of their mean size (0.14 eV without RPBE)", "signs": "differ, but only by RPBE's"}, "in_rev-vdW-DF2": {"bonded": "N to 1 Mo; Si to 2 Mo and 2 Si", "bonds_to_the_slab_Å": {"N5–Mo(s)": [2.39], "Si10–Si(s)": [2.28, 2.29], "Si10–Mo(s)": [2.85, 3.1]}, "own_bonds_Å": {"C1–N5": 1.48, "N5–C6": 1.48, "N5–Si10": 1.82, "Si10–Br11": 2.29}, "bader_charge_e": -0.33, "bader_charges_e": {"C1": 0.3, "N5": -1.36, "C6": 0.3, "Si10": 1.01, "Br11": -0.66}, "work_function_eV": {"clean": 4.45, "with_it": 4.29}, "d_band_centre_of_the_bonded_atoms_when_clean_eV": -0.11, "largest_move_of_a_slab_atom_Å": 0.18, "wavenumbers_cm-1": "30 36 88 94 158 177 190 235 280 297 346 348 433 473 592 901 1010 1073 1106 1133 1209 1381 1406 1414 1432 1433 1447 2906 2908 2971 2973 2992 2994", "poses_and_their_eV_above_it_on_the_structures_mesh": [["N to 1 Mo; Si to 2 Mo and 2 Si", 0.0], ["N to 1 Mo; Si to 2 Mo and 2 Si; Br to 1 Mo", 0.02], ["Si to 1 Mo and 1 Si; Br to 1 Mo", 0.26], ["N to 1 Mo; Si to 2 Mo and 2 Si; Br to 1 Mo", 0.32]], "structure_Å": "C1 0.00 0.00 3.07; H2 0.04 0.37 4.11; H3 0.96 0.22 2.59; H4 -0.15 -1.09 3.08; N5 -1.10 0.65 2.33; C6 -2.36 0.45 3.08; H7 -3.19 1.00 2.60; H8 -2.62 -0.62 3.09; H9 -2.26 0.81 4.12; Si10 -0.78 2.35 1.80; Br11 -0.54 3.61 3.70; Mo(s) -1.20 0.19 -0.01; Si(s) 0.67 2.25 0.04; Si(s) -2.17 2.79 0.03; Mo(s) -0.31 4.78 -0.08"}, "run_times": ["a search for a fragment's poses with the learned potential PET-MAD (95 atoms): 1,219 s on 16 vCPUs (Intel Xeon).", "relaxations with a learned potential, and not DFT (95 atoms): 26 s on one shared H100.", "rev-vdW-DF2 relaxation of a slab, 6 runs (84 to 95 atoms): 23 to 435 s each on 16 vCPUs (AMD EPYC, Intel Xeon).", "rev-vdW-DF2 single point on a slab, with a search for lower electronic states, 4 runs (84 to 95 atoms): 23 to 340 s each on 16 vCPUs (AMD EPYC).", "r²SCAN+rVV10 single point on a slab, with a search for lower electronic states, 2 runs (84 to 95 atoms): 89 to 141 s each on 16 vCPUs (AMD EPYC).", "optB88-vdW single point on a slab, with a search for lower electronic states, 2 runs (84 to 95 atoms): 34 to 83 s each on 16 vCPUs (AMD EPYC, Intel Xeon).", "RPBE single point on a slab, with a search for lower electronic states, 2 runs (84 to 95 atoms): 37 to 41 s each on 16 vCPUs (AMD EPYC).", "rev-vdW-DF2 force constants of an adsorbate by finite differences in the DFT code, 2 runs (95 atoms): 513 to 678 s each on 16 vCPUs (AMD EPYC)."]}